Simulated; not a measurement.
{"formula": "Co5ZnGe3", "space_group": "P6_3/mcm", "property": "magnetocrystalline anisotropy and orbital moments", "method": {"name": "r²SCAN with spin–orbit coupling, in the projected form, by second variation, summed by tetrahedra, without the spins' canting", "program": "dft", "known_error": "On 20 ferromagnetic metals in our tests, given their measured structures and orders, it had the measured easy direction for 16 and the anisotropy constant within a factor of two for 10, but another order can reverse its sign. r²SCAN has no unique form for spins that can tilt. On 60 random magnets with small cells, in the DFT code but with smearing, older PAW data and coarser k-meshes, the spin–orbit part in its multicollinear form, which we trust less, differed from the projected form's by a median of 21%, and had the other sign for 6."}, "notes": ["The anisotropy field is 2K/M, the magnetic hardness is √(K/μ₀M²), and the bound on the energy product is for a coercivity as large as that field.", "The anisotropy is for 0 K, and includes the dipolar energy. We haven't tested the orbital moments against measurements.", "An element's sites are numbered as they come in the structure.", "The remaining notes are on the crystal's structure and ground state.", "r²SCAN puts the magnetic metals Cr, Fe and Co too low in energy beside many of their compounds, so one that has been made can seem unstable, most of all where that element is among its competing phases.", "r²SCAN can give a metal moments that are too large, or that the real one lacks, and can choose the wrong order."], "structure": {"cell": {"a": 7.054, "c": 4.922}, "sites": [["Co", "4d", "1/3", "2/3", 0], ["Co", "6g", 0.2985, 0, 0.25], ["Zn", "2b", 0, 0, 0], ["Ge", "6g", 0.6283, 0, 0.25]], "relaxed_in": "r²SCAN", "starting_structure": "a calculated one from the Alexandria database"}, "values": {"anisotropy_constant_MJ_per_m3": 0.72, "anisotropy_energy_meV_per_magnetic_atom": 0.095, "easy_axis": "c", "direction_is_clear_of_the_k_point_error": true, "anisotropy_field_T": 3.6, "magnetic_hardness_parameter": 1.87, "bound_on_the_energy_product_kJ_per_m3": 51, "spin_magnetisation_T": 0.51, "orbital_moments_μB": {"spins along c": {"Co1": 0.054, "Co2": 0.022, "Ge": -0.003}, "spins along a": {"Co1": 0.044, "Co2": 0.029, "Ge": -0.001}}}, "ground_state": {"method": "r²SCAN", "program": "dft", "energy_above_hull_meV_per_atom": 103, "magnetic_order": "ferromagnetic"}, "notes_on_the_results": {"notes": ["Spin–orbit coupling is added to the collinear state by second variation. In r²SCAN the spin moments within atomic spheres are Co1 1.52, Co2 0.63 μB.", "The easy axis is c. Spins at right angles to it, along a, cost 0.095 meV per magnetic atom more, so K = 0.72 MJ/m³, to within about 0.04 from the k-points and how they are summed.", "In meV per magnetic atom, the energy along a less that along c is made of +0.091 from spin–orbit coupling in second variation with smearing, −0.002 from removing the smearing and +0.006 from the dipolar fields between the atoms (without a sample's shape). Half the change in each element's spin–orbit energy is Co +0.094, Zn −0.001, Ge +0.003. That splits what two elements cause together equally between them, and would add up to the first part if second order were exact.", "Orbital moments are means over a site's atoms, projected on orthogonalised (Löwdin) atomic orbitals, in second variation, and positive where parallel to the atom's spin.", "The dipolar part is summed over the spin density of the run without spin–orbit coupling. It leaves out each atom's field on itself, taking an atom to be all the points that lie nearest to it.", "In its projected form, r²SCAN sees the spin density only along the direction that is being tested, so a tilt of the spins away from that direction has no exchange field. Symmetry lets the spins cant when they lie along some of these directions. The projected form leaves out the energy of that canting, which can exceed the whole anisotropy, and reverse its sign.", "The finest k-mesh has 1,728 points. The directions' energies are summed on it by tetrahedra, which have no smearing but converge more slowly with the k-mesh. The density, the spin and orbital moments and the elements' shares have a Gaussian smearing of 0.1 eV. The PAW data and the cutoff, of 561 eV, are the defaults of the DFT code."]}, "run_times": {"this_property": ["r²SCAN single point (18 atoms, 216 k-points, spin-polarised): 56 s on 8 vCPUs (Intel Xeon).", "NumPy and SciPy, dipolar sum over the spin density: 16 s on 8 vCPUs (Intel Xeon).", "r²SCAN single point with force-theorem magnetic anisotropy, continued from the converged state (18 atoms, 216 k-points, 1,728-point k-mesh for the non-self-consistent bands, spin-polarised): 10 min on 8 vCPUs (Intel Xeon).", "Together these used 89 vCPU-minutes."]}}